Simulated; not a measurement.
{"material": "amorphous SiO₂/largely crystalline HfO₂ with an oxide layer of 75% B and 25% Zr", "family": "dipole layers between amorphous silica and largely crystalline hafnia", "design": {"dopant": "B", "codopant": "Zr", "share": 25}, "added_cations_1e14_per_cm2": {"B": 5.44, "Zr": 1.81}, "method": "Learned potentials made this structure. NEP89 quenched the two films, and PET-MAD relaxed them, and then, with every mass set to 25 u, melted the middle of the stack at 5000 K, held it at 3200 K for 4.5 ps, cooled it to 1400 K in 9 ps and then to 100 K, and relaxed it. r²SCAN at 500 eV (PAW, Γ point, dipole correction) then relaxed it for up to 12 steps, towards 0.12 eV/Å. Atoms tagged 0 stayed where the potentials put them, and those tagged 2 moved as one body. The undoped stacks' and crystalline oxides' values were calculated beforehand in the DFT code, with the same PAW files. A threshold shift is the vacuum step of a blank, which is the same stack with a layer of HfO₂, less this stack's.", "check_against_measurements": "This method missed its check: for six elements, differences between mean shifts were 0.32 V off, where 0.25 was allowed and predicting no change gives 0.44. That supports a large change's direction, and not its size. The other quantities are unchecked. No measured shift was compared for B. No measured shift was compared for Zr.", "limits": "There is no silicon channel, gate metal or fixed charge, and the layer was put at the interface by hand. The potentials have no explicit long-range electrostatics. PET-MAD's energies favour large dipoles more than r²SCAN's do, so it probably exaggerates differences between layers. The slab's free faces can set its gap. The melt's height is fixed by an assumed volume for each oxide, which the added thickness mostly repeats.", "note": "This is one small glass. Its step scatters from glass to glass by 0.6 to 1.2 V, depending on the layer, so only the mean of many is a prediction. A state's shares are as the DFT code divides it among the atoms, and another division would give other shares.", "zero_of_the_shifts": "The blank only adds HfO₂ to HfO₂, which should shift nothing, yet its vacuum step lies 0.26 ± 0.05 V from that of the stack with no layer, for an unknown cause. So the zero of these shifts is unsure by about that much, and those from the blank were mostly more negative than the measured ones. This layer's mean shift is negative from the blank and positive from the stack with no layer, so the calculation doesn't show which way it moves a threshold.", "threshold_shift_of_all_cells_V": {"mean": -0.006, "standard_error": 0.083, "cells": 126, "mean_from_the_stack_with_no_layer": 0.252}, "r2SCAN": {"vacuum_step_hafnia_less_silica_eV": -1.438, "slab_gap_eV": 3.953, "highest_filled_state_shares": {"O": 0.95, "Si": 0.0, "Hf": 0.02, "B": 0.03, "Zr": 0.0}, "lowest_empty_state_shares": {"O": 0.28, "Si": 0.02, "Hf": 0.04, "B": 0.02, "Zr": 0.66}, "threshold_shift_V": -0.353, "largest_force_left_eV_per_angstrom": 1.461, "dopants": {"B": {"effective_coordination_number": 2.96, "oxygen_bond_angstrom": 1.375, "share_of_its_oxygens_on_Si": 0.18, "share_of_its_oxygens_on_Hf": 0.71}, "Zr": {"effective_coordination_number": 4.58, "oxygen_bond_angstrom": 2.061, "share_of_its_oxygens_on_Si": 0.3, "share_of_its_oxygens_on_Hf": 0.5}}, "Si_O_Si_bridges": 45, "oxygens_on_one_Si": 6, "O_O_bonds": 0}, "structure_from_the_learned_potentials": {"cell_angstrom": [10.5, 10.5, 29.0], "elements": "O O Si O Si O Si O O O O Si O Si O O Si O O O O O O Si O O O O Si O O O Si Si Si O O Si O O Si O Si O O Si Si O O Si O Si Si O Si Si O O O O O O O O O O O Si O O Si Si Hf O O Hf O Hf Hf O O O O O O Hf O Hf O O O O O Hf Hf O Hf Hf O O Hf Hf O O Hf Hf Hf O O Hf O Hf O O O O O O Hf Hf O O O Hf O Hf O O O O O O O O O O O O Hf O O O Hf Hf O B O O B O O Zr O O O B O B O O O Zr O B B", "tags": "111000110001001010101111110011110111101001001100010100001011100110110101222222112212222211212222122111211211212111222212121211211121111121121121111111111111111111111", "positions_angstrom": [[6.951, 2.65, 10.472], [3.312, 5.548, 10.07], [2.34, 6.525, 10.91], [10.055, 2.446, 9.134], [4.059, 4.326, 6.184], [10.076, 6.903, 7.976], [4.046, 4.616, 14.046], [7.881, 1.457, 12.579], [9.13, 8.247, 6.097], [6.52, 6.773, 7.939], [8.006, 0.011, 6.029], [4.259, 8.776, 10.758], [5.602, 4.932, 6.118], [1.937, 6.441, 5.876], [1.303, 7.295, 9.911], [5.473, 0.71, 6.766], [6.282, 5.34, 12.117], [7.048, 4.171, 8.171], [6.959, 6.779, 12.375], [9.766, 10.467, 7.882], [8.935, 0.403, 10.34], [5.483, 8.088, 9.974], [3.377, 9.598, 9.645], [2.914, 0.646, 9.555], [4.751, 3.416, 9.5], [9.457, 7.532, 12.347], [3.003, 5.303, 5.338], [2.064, 6.485, 7.501], [8.62, 0.173, 11.894], [7.013, 3.971, 12.72], [1.996, 3.418, 9.385], [4.805, 5.259, 12.732], [3.913, 1.186, 6.61], [8.008, 7.809, 11.676], [6.302, 3.846, 9.586], [4.768, 9.82, 11.891], [2.729, 3.812, 13.429], [9.46, 9.825, 6.392], [6.356, 5.185, 10.501], [7.665, 1.368, 8.224], [1.809, 9.397, 6.133], [8.017, 7.703, 10.037], [6.841, 5.403, 7.115], [6.835, 9.361, 8.142], [7.663, 9.362, 12.041], [0.889, 2.49, 10.091], [6.793, 7.977, 8.998], [0.389, 10.054, 5.608], [3.007, 0.001, 5.901], [4.198, 0.808, 12.226], [3.948, 2.685, 5.892], [3.375, 4.209, 9.2], [1.074, 7.456, 8.336], [0.328, 6.162, 5.571], [9.141, 1.09, 8.898], [9.542, 6.713, 6.449], [5.1, 3.716, 14.915], [3.537, 4.511, 7.664], [3.665, 1.383, 10.803], [5.363, 1.87, 12.621], [1.523, 5.656, 11.999], [3.166, 1.264, 8.056], [1.465, 8.93, 7.696], [0.777, 3.085, 11.606], [3.314, 7.681, 11.498], [2.218, 7.992, 5.371], [10.127, 2.227, 14.715], [6.765, 2.488, 12.078], [8.254, 5.712, 6.336], [1.367, 0.931, 9.965], [6.946, 0.243, 7.272], [1.303, 4.196, 12.722], [9.915, 8.832, 23.225], [2.911, 2.335, 21.656], [8.16, 4.739, 23.652], [8.164, 0.925, 22.136], [9.91, 2.337, 21.653], [4.662, 0.925, 22.14], [9.785, 2.343, 19.548], [8.084, 3.733, 19.831], [2.912, 7.583, 21.64], [1.163, 9.977, 23.657], [6.239, 1.086, 18.117], [8.166, 9.981, 23.657], [9.914, 5.056, 21.837], [6.414, 8.834, 23.229], [6.412, 10.31, 21.847], [1.165, 6.171, 22.12], [4.634, 3.618, 19.352], [1.227, 4.804, 17.037], [4.66, 9.981, 23.662], [1.355, 9.041, 19.902], [9.918, 7.583, 21.637], [2.914, 3.588, 23.238], [6.413, 3.592, 23.233], [8.161, 2.295, 23.609], [3.033, 2.56, 19.595], [9.912, 3.59, 23.235], [9.915, 10.31, 21.841], [5.38, 7.56, 15.993], [3.408, 7.606, 15.813], [9.935, 7.749, 16.14], [4.664, 2.293, 23.613], [2.961, 1.149, 18.108], [6.491, 7.874, 19.603], [1.163, 0.924, 22.135], [8.151, 5.167, 18.385], [6.85, 3.81, 17.577], [1.163, 7.535, 23.595], [10.074, 7.781, 19.471], [1.164, 4.733, 23.653], [8.074, 0.087, 17.698], [1.102, 1.22, 20.016], [8.146, 1.188, 19.871], [6.413, 5.057, 21.832], [8.166, 7.541, 23.591], [6.408, 2.336, 21.652], [2.915, 5.054, 21.839], [2.997, 7.575, 19.499], [8.164, 6.174, 22.118], [9.538, 6.552, 17.81], [4.665, 4.738, 23.653], [1.182, 6.507, 19.935], [2.913, 8.832, 23.227], [4.746, 9.013, 19.8], [4.609, 10.388, 18.416], [1.159, 2.29, 23.61], [8.126, 6.449, 20.004], [8.918, 6.902, 14.636], [3.076, 0.696, 13.399], [6.415, 7.586, 21.639], [3.082, 9.039, 17.774], [4.629, 1.162, 20.06], [0.172, 8.81, 17.784], [6.22, 9.069, 17.621], [9.977, 0.922, 18.024], [4.667, 7.54, 23.591], [4.712, 6.55, 19.997], [6.356, 2.61, 19.491], [2.913, 10.308, 21.844], [9.808, 3.856, 18.042], [7.675, 1.36, 16.067], [4.664, 6.172, 22.118], [1.312, 10.34, 18.424], [3.483, 5.904, 14.855], [9.635, 7.619, 13.709], [8.917, 9.571, 16.102], [0.093, 4.364, 13.795], [0.658, 4.144, 18.058], [9.94, 0.055, 12.781], [3.288, 9.189, 14.684], [6.936, 3.131, 15.682], [1.537, 0.178, 15.181], [8.604, 3.994, 15.1], [0.043, 8.511, 14.29], [6.146, 7.776, 17.034], [1.312, 3.602, 19.12], [2.639, 10.351, 14.411], [6.745, 6.79, 17.811], [2.94, 6.403, 17.71], [8.259, 8.97, 19.225], [10.109, 0.26, 14.714], [1.365, 6.967, 16.122], [9.781, 3.526, 14.539], [1.826, 6.016, 17.016]]}, "structure_after_r2SCAN": {"cell_angstrom": [10.5, 10.5, 29.0], "elements": "O O Si O Si O Si O O O O Si O Si O O Si O O O O O O Si O O O O Si O O O Si Si Si O O Si O O Si O Si O O Si Si O O Si O Si Si O Si Si O O O O O O O O O O O Si O O Si Si Hf O O Hf O Hf Hf O O O O O O Hf O Hf O O O O O Hf Hf O Hf Hf O O Hf Hf O O Hf Hf Hf O O Hf O Hf O O O O O O Hf Hf O O O Hf O Hf O O O O O O O O O O O O Hf O O O Hf Hf O B O O B O O Zr O O O B O B O O O Zr O B B", "tags": "111000110001001010101111110011110111101001001100010100001011100110110101222222112212222211212222122111211211212111222212121211211121111121121121111111111111111111111", "positions_angstrom": [[7.022, 2.628, 10.439], [3.441, 5.688, 9.955], [2.458, 6.617, 10.836], [10.055, 2.446, 9.134], [4.059, 4.326, 6.184], [10.076, 6.903, 7.976], [4.24, 4.48, 13.877], [7.977, 1.409, 12.532], [9.13, 8.247, 6.097], [6.52, 6.773, 7.939], [8.006, 0.011, 6.029], [4.326, 8.851, 10.762], [5.602, 4.932, 6.118], [1.937, 6.441, 5.876], [1.358, 7.357, 9.901], [5.473, 0.71, 6.766], [6.514, 5.291, 12.099], [7.048, 4.171, 8.171], [7.116, 6.751, 12.37], [9.766, 10.467, 7.882], [9.069, 0.382, 10.371], [5.532, 8.118, 10.012], [3.432, 9.652, 9.652], [2.939, 0.688, 9.565], [4.792, 3.486, 9.558], [9.681, 7.212, 11.949], [3.003, 5.303, 5.338], [2.064, 6.485, 7.501], [8.844, 0.141, 11.954], [7.249, 3.89, 12.784], [2.022, 3.508, 9.438], [5.002, 5.112, 12.566], [3.913, 1.186, 6.61], [8.182, 7.735, 11.588], [6.359, 3.841, 9.584], [4.843, 9.912, 11.877], [2.885, 3.737, 13.276], [9.46, 9.825, 6.392], [6.613, 5.147, 10.503], [7.665, 1.368, 8.224], [1.809, 9.397, 6.133], [8.055, 7.715, 9.965], [6.841, 5.403, 7.115], [6.835, 9.361, 8.142], [7.99, 9.27, 12.114], [0.901, 2.541, 10.085], [6.793, 7.977, 8.998], [0.389, 10.054, 5.608], [3.007, 0.001, 5.901], [4.24, 0.889, 12.209], [3.948, 2.685, 5.892], [3.418, 4.272, 9.21], [1.074, 7.456, 8.336], [0.328, 6.162, 5.571], [9.141, 1.09, 8.898], [9.542, 6.713, 6.449], [5.328, 3.611, 14.733], [3.537, 4.511, 7.664], [3.69, 1.449, 10.8], [5.457, 1.906, 12.568], [1.731, 5.654, 11.872], [3.166, 1.264, 8.056], [1.465, 8.93, 7.696], [0.772, 3.133, 11.614], [3.393, 7.756, 11.497], [2.218, 7.992, 5.371], [10.736, 2.731, 14.786], [6.878, 2.436, 12.026], [8.254, 5.712, 6.336], [1.4, 0.988, 9.974], [6.946, 0.243, 7.272], [1.47, 4.254, 12.626], [10.637, 8.588, 22.594], [3.633, 2.09, 21.025], [8.882, 4.494, 23.02], [8.886, 0.68, 21.505], [10.631, 2.092, 21.022], [5.384, 0.68, 21.508], [10.512, 2.212, 18.899], [8.796, 3.475, 19.067], [3.634, 7.338, 21.009], [1.885, 9.732, 23.026], [7.018, 0.802, 17.555], [8.888, 9.736, 23.026], [10.635, 4.811, 21.206], [7.136, 8.589, 22.598], [7.134, 10.065, 21.216], [1.887, 5.926, 21.488], [5.336, 3.418, 18.967], [2.006, 4.704, 16.439], [5.382, 9.736, 23.031], [2.122, 8.809, 19.122], [10.64, 7.338, 21.006], [3.636, 3.344, 22.607], [7.134, 3.347, 22.602], [8.883, 2.05, 22.978], [3.751, 2.324, 18.972], [10.633, 3.344, 22.604], [10.636, 10.065, 21.21], [5.98, 7.461, 15.344], [3.992, 7.626, 15.369], [10.547, 7.799, 15.562], [5.386, 2.048, 22.982], [3.725, 0.962, 17.449], [7.075, 7.487, 18.972], [1.885, 0.679, 21.504], [8.862, 4.947, 17.547], [7.272, 3.615, 17.066], [1.885, 7.29, 22.964], [10.744, 7.515, 18.863], [1.885, 4.488, 23.022], [8.777, -0.274, 17.469], [1.798, 0.974, 19.32], [8.929, 0.942, 19.298], [7.135, 4.812, 21.2], [8.888, 7.296, 22.96], [7.13, 2.091, 21.022], [3.637, 4.808, 21.208], [3.661, 7.416, 18.9], [8.886, 5.929, 21.486], [10.214, 6.428, 17.175], [5.386, 4.493, 23.022], [1.852, 6.274, 19.324], [3.635, 8.587, 22.596], [5.385, 8.751, 19.164], [5.325, 10.177, 17.806], [1.881, 2.045, 22.979], [8.818, 6.148, 19.316], [9.212, 6.932, 14.35], [3.122, 0.824, 13.401], [7.137, 7.341, 21.008], [3.754, 8.888, 17.112], [5.345, 0.9, 19.432], [0.488, 8.853, 17.325], [6.9, 8.8, 17.063], [10.603, 0.926, 17.277], [5.389, 7.295, 22.96], [5.451, 6.287, 19.388], [7.055, 2.415, 18.88], [3.635, 10.063, 21.213], [10.61, 3.782, 17.498], [8.348, 1.519, 15.4], [5.386, 5.927, 21.487], [1.973, 10.217, 17.639], [3.729, 5.79, 14.642], [10.037, 7.341, 13.276], [9.374, 9.566, 15.628], [0.334, 4.758, 13.709], [1.459, 4.037, 17.462], [10.131, 0.172, 12.938], [3.585, 9.268, 14.427], [7.374, 3.203, 15.136], [1.784, 0.026, 15.322], [9.116, 4.401, 15.44], [0.687, 7.991, 13.637], [6.815, 7.566, 16.358], [2.101, 3.41, 18.49], [2.811, 10.376, 14.371], [7.406, 6.538, 17.08], [3.736, 6.235, 17.212], [8.846, 8.74, 18.812], [10.248, 0.809, 14.836], [1.987, 7.056, 15.92], [10.238, 3.98, 14.672], [2.597, 5.929, 16.481]]}, "run_times": ["melt and quench of 2 cells with the learned potential PET-MAD, 64 runs (165 atoms): 2,003 to 8,393 s each on 4 vCPUs (AMD EPYC, Intel Xeon).", "r²SCAN relaxation, 128 runs (165 atoms): 113 to 844 s each on 16 vCPUs (AMD EPYC, Intel Xeon).", "HSE06 single point, 4 runs (165 atoms): 447 to 680 s each on 16 vCPUs (AMD EPYC, Intel Xeon)."]}